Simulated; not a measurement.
{"formula": "TlGeTaS5", "space_group": "P-1", "property": "relaxed structure and formation energy", "method": {"name": "r²SCAN", "program": "our DFT code", "known_error": "On compounds other than oxides and halides in our tests, it missed measured formation enthalpies by 0.06 eV per atom and volumes by 1.6% on average. Its competing phases and elements may have used any of our builds. Put on one zero, their energies agreed within 0.13 meV per atom in nine of ten, but about one magnetic run in fifty ended in another state."}, "notes": ["The values with spin–orbit coupling rest on a further run, with no atom moved. All the others leave it out. In our tests on six compounds, our DFT code and VASP differed by 0.01 eV per atom on average in the coupling's effect on the formation energy.", "The hull is built from a list of measured and predicted phases of these elements, in the same method. Most of those were relaxed by a learned potential and then loosely by DFT, which in a few left the potential's cell as it was.", "In our tests the cohesive energies of 22 transition metals missed by 0.4 eV per atom on average, and a compound carries its elements' errors in proportion.", "Without spin–orbit coupling, which lowers free atoms of Tl, Pb, Bi and Po, the cohesive energy is too high.", "A label such as S1 counts that element's sites, in the structure's order.", "Our list of phases has no other structure of this formula, so none was compared."], "caution": "Some of these results are doubtful; see the notes after them.", "values": {"formation_energy_eV_per_atom": -0.755, "energy_above_hull_meV_per_atom": 0, "cohesive_energy_eV_per_atom": 4.34, "band_gap_eV": 1.04, "gap_is_direct": false, "least_direct_gap_eV": 1.09, "density_g_per_cm3": 5.23, "volume_Å3_per_atom": 24.53, "magnetic_order": "none", "formation_energy_with_spin_orbit_eV_per_atom": -0.731, "band_gap_with_spin_orbit_eV": 1.04, "least_direct_gap_with_spin_orbit_eV": 1.08, "dimensions_of_bonding": 3, "is_polar": false, "nearest_neighbours_Å": {"Ge–S": 2.19, "Ta–S": 2.31, "Tl–S": 3.15}, "neighbours": {"Tl": "8 S at 3.15 to 3.67 Å [1 more S at 3.86 Å]", "Ge": "4 S at 2.19 to 2.26 Å [GeS₄ tetrahedron, angles 97 to 116°]", "Ta": "6 S at 2.31 to 2.58 Å [TaS₆ octahedron, uneven bonds, angles 78 to 99°]", "S1": "2 Ge at 2.25 and 2.26 Å (83° apart) and 2 Tl at 3.49 and 3.58 Å", "S2": "2 Ta at 2.31 and 2.54 Å (91° apart) and 1 Tl at 3.52 Å", "S3": "2 Ta at 2.34 and 2.58 Å (93° apart) and 2 Tl at 3.15 and 3.27 Å", "S4": "1 Ge at 2.19 Å, 1 Ta at 2.49 Å (Ge–S–Ta 109°) and 1 Tl at 3.43 Å", "S5": "1 Ge at 2.20 Å, 1 Ta at 2.51 Å (Ge–S–Ta 105°) and 2 Tl at 3.41 and 3.67 Å"}, "shortest_distances_of_other_pairs_Å": {"Ge–Ge": 3.0, "Ta–Ta": 3.48, "Ge–Ta": 3.74}, "lowest_mixture_of_other_formulas": [{"formula": "TlTaS3", "space_group": "Pnma", "share_of_atoms": 0.625, "formation_energy_eV_per_atom": -0.96, "structure_is_from": "the Materials Project"}, {"formula": "GeS2", "space_group": "P2_1/c", "share_of_atoms": 0.375, "formation_energy_eV_per_atom": -0.402, "structure_is_from": "the Materials Project"}], "energy_above_that_mixture_meV_per_atom": -4}, "structure": {"cell": {"a": 6.869, "b": 6.997, "c": 8.931, "alpha": 79.91, "beta": 71.94, "gamma": 75.22}, "sites": [["Tl", "2i", 0.0954, 0.4298, 0.2048], ["Ge", "2i", 0.2085, 0.9821, 0.8779], ["Ta", "2i", 0.4732, 0.7608, 0.4949], ["S", "2i", 0.1208, 0.9434, 0.145], ["S", "2i", 0.2451, 0.0674, 0.4985], ["S", "2i", 0.2571, 0.5646, 0.4703], ["S", "2i", 0.3645, 0.2339, 0.7961], ["S", "2i", 0.3931, 0.6978, 0.7906]], "relaxed_in": "r²SCAN", "before_relaxation": {"source": "a calculated one from the Open Quantum Materials Database", "space_group": "P-1", "cell": {"a": 6.993, "b": 6.996, "c": 9.013, "alpha": 78.68, "beta": 70.94, "gamma": 75.2}, "sites": [["Tl", "2i", 0.1377, 0.4076, 0.2011], ["Ge", "2i", 0.2096, 0.978, 0.8784], ["Ta", "2i", 0.4723, 0.7606, 0.4938], ["S", "2i", 0.1145, 0.933, 0.1479], ["S", "2i", 0.2467, 0.0707, 0.5032], ["S", "2i", 0.2594, 0.562, 0.4734], ["S", "2i", 0.381, 0.2224, 0.7976], ["S", "2i", 0.384, 0.6894, 0.7921]]}}, "notes_on_the_results": {"notes": ["DFT reaches this structure both by itself and after a learned potential has taken the relaxation's first steps. No distortion of lower symmetry was looked for, except any that an order of spins or orbitals brings, so the crystal may be unstable against one.", "Through its 8 S, Tl shares a face with 1 Ta, edges with 1 Tl, 2 Ge and 2 Ta, and corners with 4 Tl, 3 Ge and 2 Ta. Through its 4 S, Ge shares edges with 2 Tl and 1 Ge, and corners with 3 Tl and 2 Ta. Through its 6 S, Ta shares a face with 1 Tl, edges with 2 Tl and 2 Ta, and corners with 2 Tl and 2 Ge.", "The formation energy is relative to hcp Tl, diamond Ge, bcc Ta and orthorhombic S₈.", "The relaxed crystal is itself among the listed phases, one from OQMD.", "No moments survive from a start with parallel spins.", "The band gap is indirect, from a point near k = (0.11, 0, 0.33) to Γ. At their nearest, the two edges' k-points lie 0.24 Å⁻¹ apart. The least direct gap lies at a point near k = (0.06, 0, 0.29). Here k is in the reciprocal axes of the conventional cell.", "Without spin–orbit coupling, a narrow gap in r²SCAN of a compound of Sb, Te, Hg or Tl can be too wide as well as too narrow."]}, "run_times": {"relaxation_and_ground_state": ["The learned potential PET-MAD, first guess at the structure, which DFT may not use (16 atoms): 23 s on 4 vCPUs (AMD EPYC).", "Our DFT code, r²SCAN single point, 2 runs (16 atoms, 32 k-points, spin-polarised): 10 to 13 s each on 16 vCPUs (Intel Xeon).", "Our DFT code, r²SCAN single point (16 atoms, 18 k-points): 21 s on 4 vCPUs (Intel Xeon).", "Our DFT code, r²SCAN relaxation, 4 runs (16 atoms): from 7 s (18 k-points, 7 steps) to 22 s (120 k-points, 2 steps) on 16 vCPUs (Intel Xeon), summing to 66 s.", "Our DFT code, r²SCAN single point with band energies, 2 runs (16 atoms, 32 k-points): 6 s (bands at 37 k-points) and 16 s (bands at 105 k-points) on 16 vCPUs (Intel Xeon).", "Our DFT code, r²SCAN+SOC single point with band energies (16 atoms, 18 k-points, bands at 16 k-points): 10 s on 16 vCPUs (AMD EPYC).", "Together these used 35 vCPU-minutes."]}}